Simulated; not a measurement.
{"step": "CH3CHCH2* → CH3CHCH* + H*", "face": "W(110)", "about": "Part of a network of reactions for the thermal atomic layer deposition of W on itself. The slab was cut from the crystal at rev-vdW-DF2's lattice (a = 3.172 Å), and is 6.7 Å thick, with its lowest 50% of atoms held. In rev-vdW-DF2's tests of this slab with Cl, CO and an adatom, a finer k-mesh than the energies' moved an energy of adsorption by up to 0.04 eV (2.1%), a wider cell (where the site was the same) by 0.010 eV (0.5%), and more held layers by 0.02 eV (0.8%), where the percentages are of those energies' mean size.", "method": "Plane-wave PAW DFT in our DFT code. rev-vdW-DF2 made the structures and vibrations, from starts that learned potentials proposed, and r²SCAN+rVV10, optB88-vdW and RPBE are single points on those structures. optB88-vdW is close kin to rev-vdW-DF2, so their agreement shows little, and RPBE has no dispersion, so it binds large fragments too weakly. A star marks what is adsorbed. Each fragment is alone in its cell on a clean face, where a film that grows is crowded and rough. Energies are electronic, with no zero-point energy unless they say so. The slab is W64, with its lowest 32 atoms held, in a cell of 1.14 nm² by 25 Å, with a dipole correction. Its k-mesh is 3×3 for structures and 3×3 for energies, which are extrapolated from a Gaussian smearing of 0.2 eV. Each energy had a search for lower electronic states. rev-vdW-DF2's also tested for a magnet, and the other methods have spin only where it found one. Wavenumbers are with the slab held still, so by the reduced mass the stretch of a bond to one of its atoms is too low, by up to about half where that atom is much the lighter. Reactants and products are each at their lowest found, and apart, from runs that aren't among those timed here. Free molecules and solids were relaxed in rev-vdW-DF2 too, in cells and meshes of their own, and each method has one cutoff for them and the slab. Atoms count as bonded within 1.22 times the sum of their covalent radii plus 0.1 Å, and hollows of different stacking aren't told apart.", "search": "The learned potential PET-MAD began 18 scans and 40 guesses with the bonds half made, and refined the lowest, which it also tried at 24 other places. Another learned potential climbed from 32 copies of the lowest tops. DFT tried 2 of the lowest paths, and a lower one may exist. Moves between sites and conformers are taken to be faster than the step. One calculator jumped between all these structures, which is the likely cause of any warning on its trajectory's energy.", "known_errors": ["Against 15 barriers of small molecules on Ru, Rh, Ir and NiAl, derived from measurements (three are those of functionals that match molecular beams, one of them RPBE), the mean absolute error was 0.41 eV (46% of the mean size) in rev-vdW-DF2, 0.50 (55%) in r²SCAN+rVV10, 0.35 (39%) in optB88-vdW and 0.16 (18%) in RPBE. On average rev-vdW-DF2 put the 7 from the gas 0.56 eV (77%) too low, the 5 splittings on the surface 0.29 eV (31%) too low and the 3 recombinations 0.28 eV (22%) too high. In rev-vdW-DF2, 29 differences between them of over 0.2 eV (0.87 on average) were 58% off, and 86% had the right sign. So rev-vdW-DF2 missed our pass mark (0.2 eV and 25%, with differences under 50% off and 85% right in sign). RPBE met it. Trends between faces are barely tested. No measured case had a halogen, a precursor or a large ligand, or was on Mo or a silicide.", "A random 162 steps were searched again on PET-MAD alone, about three times as hard and from another seed. In rev-vdW-DF2 its top was over 0.1 eV lower (about 14% of a typical barrier) in 24, and that much higher in 11. Only 10 of the lower ones were converged saddles that lead to the products, and those were at most 0.5 eV lower.", "As a test of the program alone, VASP made r²SCAN+rVV10 single points on the same structures for 1099 steps of smaller fragments without spin. Its barriers differed from our DFT code's by a mean 0.004 eV (0.6% of their mean size), and by at most 0.03."], "outcome": "The top is a saddle that was converged on DFT's forces, with a negative curvature along its mode. DFT relaxations from its two sides gave the structures before and after it. Those could stop at 0.05 eV/Å, so either may be a shelf and no true minimum.", "top_above_the_reactants_eV": {"rev-vdW-DF2": 0.28, "r²SCAN+rVV10": 0.3, "optB88-vdW": 0.31, "RPBE": 0.31, "range": "0.03 eV, 10% of their mean size (0.03 eV without RPBE)"}, "top_above_the_free_molecule_eV": {"rev-vdW-DF2": -1.55, "r²SCAN+rVV10": -1.89, "optB88-vdW": -1.37, "RPBE": -0.53, "range": "1.36 eV, 102% of their mean size (0.52 eV without RPBE)", "signs": "agree"}, "reaction_energy_eV": {"rev-vdW-DF2": -0.68, "r²SCAN+rVV10": -0.78, "optB88-vdW": -0.64, "RPBE": -0.65, "range": "0.14 eV, 20% of their mean size (0.14 eV without RPBE)", "signs": "agree"}, "rates": {"about": "By transition-state theory, at kT/h over the highest in free energy of the top and the two sides, with no tunnelling, diffusion or count of equivalent paths. Where two fragments meet, a constant is per site, and is to be multiplied by both coverages. The adsorbate's atoms vibrate harmonically on a rigid slab, with imaginary modes and those under 50 cm⁻¹ raised to that, which understates the entropy of what is loosely bound.", "°C": [200, 300, 400], "forward": {"rev-vdW-DF2_zero_point_change_to_the_top_eV": -0.13, "rev-vdW-DF2_prefactor_over_the_top_at_300_°C_per_s": "1.0e+13", "log10_rate_constant_per_s": {"rev-vdW-DF2": [11.3, 11.7, 12.0], "r²SCAN+rVV10": [11.2, 11.6, 11.8], "optB88-vdW": [11.0, 11.4, 11.7], "RPBE": [11.0, 11.4, 11.7], "range": [0.3, 0.3, 0.3], "range_without_RPBE": [0.3, 0.3, 0.3]}}, "backward": {"rev-vdW-DF2_zero_point_change_to_the_top_eV": -0.02, "rev-vdW-DF2_prefactor_over_the_top_at_300_°C_per_s": "1.2e+13", "log10_rate_constant_per_s": {"rev-vdW-DF2": [3.0, 4.8, 6.0], "r²SCAN+rVV10": [1.7, 3.7, 5.2], "optB88-vdW": [3.1, 4.9, 6.1], "RPBE": [2.9, 4.7, 6.0], "range": [1.4, 1.2, 0.9], "range_without_RPBE": [1.4, 1.2, 0.9]}}, "from_the_gas": {"about": "Of an ideal gas that is trapped at every collision, and then either leaves or takes this step, on 15 sites a nm².", "collisions_per_site_and_s_at_10_Pa": [12000.0, 11000.0, 10000.0], "log10_chance_per_collision": {"rev-vdW-DF2": [0.0, 0.0, 0.0], "r²SCAN+rVV10": [0.0, 0.0, 0.0], "optB88-vdW": [0.0, 0.0, 0.0], "RPBE": [0.0, 0.0, -0.1], "range": [0.0, 0.0, 0.1], "range_without_RPBE": [0.0, 0.0, 0.0]}}}, "in_rev-vdW-DF2": {"apart": {"CH3CHCH2*": "C to 3 W; H to 1 W (×2); C to 2 W", "CH3CHCH*": "C to 3 W; C to 2 W; H to 1 W", "H*": "H to 3 W"}, "along_the_path": {"before": {"eV_against_the_top_on_the_structures_mesh": -0.28, "parting_C1–H3_Å": 1.17, "bonded": "C to 3 W; H to 1 W (×2); C to 2 W"}, "top": {"eV_against_the_top_on_the_structures_mesh": 0.0, "parting_C1–H3_Å": 1.63, "bonded": "C to 3 W; H to 1 W (×2); C to 2 W"}, "after": {"eV_against_the_top_on_the_structures_mesh": -0.91, "parting_C1–H3_Å": 2.89, "bonded": "C to 3 W; H to 2 W; C to 2 W; H to 1 W"}}, "at_the_top": {"bonds_to_the_slab_Å": {"C1–W(s)": [2.25, 2.33, 2.34], "H3–W(s)": [1.79], "C4–W(s)": [2.2, 2.45], "H5–W(s)": [2.0]}, "own_bonds_Å": {"C1–H2": 1.11, "C1–C4": 1.49, "C4–H5": 1.17, "C4–C6": 1.52, "C6–H7": 1.1, "C6–H8": 1.1, "C6–H9": 1.1}, "bader_charge_e": -1.04, "bader_charges_e": {"C1": -0.59, "H2": 0.06, "H3": -0.17, "C4": -0.33, "H5": -0.06, "C6": 0.03, "H7": 0.01, "H8": 0.01, "H9": 0.01}, "work_function_eV": {"clean": 5.02, "with_it": 4.55}, "d_band_centre_of_the_bonded_atoms_when_clean_eV": 0.0, "largest_move_of_a_slab_atom_Å": 0.1, "wavenumbers_cm-1": "811i 111 141 197 237 275 374 399 510 539 786 879 963 982 1003 1091 1113 1345 1364 1424 1431 1706 2195 2899 2918 2985 3013", "structure_Å": "C1 0.00 0.00 1.61; H2 -0.59 0.44 2.43; H3 -0.61 -1.50 1.83; C4 1.46 -0.15 1.88; H5 1.73 -1.29 1.96; C6 2.04 0.46 3.16; H7 1.76 1.52 3.23; H8 3.13 0.39 3.15; H9 1.66 -0.06 4.05; W(s) -1.34 1.08 0.04; W(s) -0.48 -1.55 0.04; W(s) 1.40 1.04 0.04; W(s) 2.38 -1.53 0.08"}}, "notes": ["No barrier was sought between the gas and its adsorbed state."], "run_times": ["a search for a fragment's poses with the learned potential PET-MAD (73 atoms): 272 s on 16 vCPUs (AMD EPYC).", "a search for a step's saddles with the learned potential PET-MAD (73 atoms): 521 s on 16 vCPUs (AMD EPYC).", "rev-vdW-DF2 search for a saddle and its ends in our DFT code, with the learned potential PET-MAD choosing the steps (73 atoms): 2,530 s on 16 vCPUs (Intel Xeon).", "rev-vdW-DF2 relaxation of a slab in our DFT code (64 atoms): 78 s on 16 vCPUs (Intel Xeon).", "rev-vdW-DF2 single point on a slab in our DFT code, with a search for lower electronic states, 3 runs (64 to 73 atoms): 122 to 1,030 s each on 16 vCPUs (AMD EPYC, Intel Xeon).", "r²SCAN+rVV10 single point on a slab in our DFT code, with a search for lower electronic states, 2 runs (64 to 73 atoms): 149 to 151 s each on 16 vCPUs (AMD EPYC).", "optB88-vdW single point on a slab in our DFT code, with a search for lower electronic states, 2 runs (64 to 73 atoms): 45 to 69 s each on 16 vCPUs (AMD EPYC).", "RPBE single point on a slab in our DFT code, with a search for lower electronic states, 2 runs (64 to 73 atoms): 29 to 41 s each on 16 vCPUs (AMD EPYC).", "searches for saddles and their ends with a learned potential, and not DFT (73 atoms): 12 s on one shared H100.", "rev-vdW-DF2 force constants of an adsorbate by finite differences in our DFT code, 2 runs (73 atoms): 811 to 1,025 s each on 16 vCPUs (AMD EPYC, Intel Xeon)."]}